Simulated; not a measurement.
{"formula": "Ba2Cu3O4Cl2", "space_group": "I4/mmm", "property": "sound speeds, the Debye temperature, and rough estimates of the thermal conductivity", "method": {"name": "Christoffel's equation for sound, starting from the crystal as relaxed in AM05", "program": "VASP 6.6.1", "run_in": "AM05", "by_quantity": ["Debye temperature, longitudinal speed of sound, transverse speed of sound: AM05, from the elastic constants"], "in_general": "The elastic constants, from strained cells in the ground state's own method, give the speeds and the Debye temperature. Cahill's model gives the conductivity of a glass, and Slack's formula a rough one for the crystal, with no scattering calculated and the anharmonicity guessed from Poisson's ratio. In our test on 51 measured crystals, with r²SCAN's elastic constants, Slack's was typically off by a factor of 2.6, either way. The ground state's own program gives the stresses. Our own scripts fit the elastic constants to them, and apply the published formulas.", "caveats": ["The ground state's runs didn't search the filling of the open d or f shell, so a state of lower energy, perhaps with a gap, may have been missed."]}, "structure": {"cell": {"a": 5.478, "c": 14.257}, "sites": [["Ba", "4e", 0, 0, 0.3624], ["Cu", "2a", 0, 0, 0], ["Cu", "4c", 0, 0.5, 0], ["O", "8h", 0.2442, 0.2442, 0], ["Cl", "4d", 0, 0.5, 0.25]], "relaxed_in": "AM05", "starting_structure": "a measured one from the Crystallography Open Database"}, "values": {"longitudinal_sound_speed_of_a_polycrystal_in_km/s": 4.2, "shear_sound_speed_of_a_polycrystal_in_km/s": 2.21, "Debye_mean_of_the_sound_speeds_in_km/s": 2.32, "highest_sound_speed_in_any_direction_in_km/s": 5.86, "lowest_sound_speed_in_any_direction_in_km/s": 1.75, "acoustic_impedance_of_a_polycrystal_in_MRayl": 19.6, "Debye_temperature_from_the_elastic_constants_in_K": 257, "least_lattice_thermal_conductivity_at_300_K_by_Cahill's_model_in_W/(m_K)": 0.62, "lattice_thermal_conductivity_at_300_K_by_Slack's_formula_in_W/(m_K)": null}, "notes_on_the_results": {"notes": ["Sound, from the elastic constants by VASP's AM05: in a polycrystal 4.20 km/s lengthwise and 2.21 in shear, from a bulk modulus of 51.9 GPa, a shear modulus of 22.8 GPa and a density of 4.66 g/cm³. Its acoustic impedance is 19.6 MRayl.", "The three waves' speeds in km/s are 5.86, 2.35 and 1.75 along a; 2.83, 1.75 and 1.75 along c. Over all directions they range from 1.75 to 5.86.", "Debye temperature: 257 K, from a mean speed of 2.32 km/s, which is over the single crystal's directions and weights the slowest waves most.", "Cahill's model gives 0.62 W/(m K) at 300 K for the conductivity that its lattice would have as a glass, which is roughly the least that it could have.", "In AM05 it is a metal, whose electrons carry and scatter heat, so Slack's estimate is left out."]}, "run_times": {"this_calculation": ["The learned potential PET-OMat, finite-difference Hessian to precondition DFT's relaxation, 5 runs (11 atoms): 7 to 12 s each on 4 vCPUs (AMD EPYC), summing to 53 s.", "VASP, AM05 relaxation in a fixed cell for the elastic constants, 5 runs (11 atoms, 11×11×11 k-mesh, spin-polarised): from 18 min to 2.2 h (both of those: 3 steps) on 16 vCPUs, summing to 6.8 h.", "Together these used 108 vCPU-hours."]}}